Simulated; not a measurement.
{"formula": "Tl3AtBr2", "space_group": "Immm", "property": "refractive index and optical absorption", "method": {"name": "r²SCAN+rVV10 by independent particles, moved to HSE06's gap, without excitons, local fields, phonons or spin–orbit coupling", "program": "dft", "known_error": "In our tests on 54 crystals with direct gaps over 1.2 eV, it missed the refractive index measured below the gap by 3% on average, while Abbe numbers were about a quarter too high, and absorption near the edge was often only half the measured."}, "notes": ["If p, d or f levels of Tl and At form a band edge, spin–orbit coupling mixes them, which can brighten a weak or forbidden transition, though not one that parity forbids, and can shrink the spread between polarisations.", "The onsets share the error of HSE06's gap. In our tests on ten halides of Tl or Pb, HSE06 without spin–orbit coupling missed the measured gap by 0.3 eV on average, either way.", "In our tests on five halides of Tl or Pb, HSE06's gap with the coupling was 0.4 to 1.0 eV narrower than the measured one.", "Coordinates of k are in the reciprocal axes of the conventional cell.", "The remaining notes are on the crystal's structure and ground state.", "Nearly all the compounds of At from which the hull is built are copies of like elements' compounds, so a missing competing phase is likelier than usual.", "Spin–orbit coupling, left out unless a result names it, is strong in At. In our r²SCAN tests it raised four astatides' formation energies by 0.2 eV per At atom, lowered KAtF₄'s by as much, and narrowed the astatides' gaps by up to 0.9 eV.", "Without spin–orbit coupling, the gap in r²SCAN+rVV10 of a halide of Tl or Pb is typically about 10% too narrow.", "With spin–orbit coupling a gap in r²SCAN+rVV10 is usually too narrow, so it needn't be nearer the real one than the gap without."], "caution": "Some of these results are doubtful; see the notes after them.", "structure": {"cell": {"a": 4.795, "b": 6.797, "c": 14.227}, "sites": [["Tl", "2a", 0, 0, 0], ["Tl", "4i", 0, 0, 0.3183], ["At", "2d", 0.5, 0, 0.5], ["Br", "4j", 0.5, 0, 0.1618]], "relaxed_in": "r²SCAN+rVV10", "starting_structure": "a guess, made by putting other elements into another crystal's structure, with its cell estimated from like compounds, by learned potentials and a fit to DFT's volumes"}, "values": {"refractive_index_at_long_wavelengths": 2.36, "electronic_permittivity": 5.58, "refractive_index_at_589_nm": 2.57, "refractive_index_at_589_nm_by_polarisation": {"along a": 2.55, "along b": 2.62, "along c": 2.55}, "birefringence_at_long_wavelengths": 0.025, "birefringence_at_589_nm": 0.064, "abbe_number": null, "onset_of_direct_absorption_at_1_per_μm_eV": 2.39, "onset_above_band_gap_eV": 0.14, "onset_of_direct_absorption_at_10_per_μm_eV": 3.28, "direct_absorption_at_589_nm_per_μm": 0, "efficiency_of_an_ideal_solar_cell_0.5_μm_thick_by_direct_absorption_percent": 13.6}, "ground_state": {"method": "r²SCAN+rVV10", "program": "dft", "energy_above_hull_meV_per_atom": 40, "magnetic_order": "none"}, "notes_on_the_results": {"notes": ["Every transition is moved up by 0.35 eV, which makes the least direct gap 2.26 eV, as in HSE06. That is also its band gap, to within 0.02 eV.", "The transition across r²SCAN+rVV10's least direct gap, at the zone-boundary point k = (0.5, 0.5, 0), is weak: its Kane energy 2|p|²/m is 0.83 eV, as a mean over polarisations (0.98 along a, 1.5 along b and 0.00 along c). The first transition at that point whose mean Kane energy is 1 eV or more lies 1.43 eV higher.", "Some polarisation reaches 1 per μm at 2.34 eV, and at 2.56 eV all of them do, a spread of 0.22 eV. By axis, it is first reached at 2.56 eV along a, 2.34 eV along b and 2.44 eV along c.", "Up to 9 eV, the mean ε₂, smoothed by 0.1 eV, has a peak of 11 at 5.0 eV.", "The mean index rises by 0.2028 from 656 to 486 nm, for an Abbe number of 7.8, which doesn't count, since the crystal absorbs at or near those wavelengths.", "Sunlight (AM1.5G) offers 9.8 mA/cm² above the band gap of 2.25 eV, of which a film 500 nm thick on a mirror, with no reflection at its front, absorbs 7.6. With only the radiative loss of a perfect absorber with that gap, a film's efficiency would be 13.6%.", "Spin–orbit coupling, which is left out, narrows the least direct gap by 0.46 eV, and may move the onsets by as much. The absorption at 589 nm could then be much stronger. A solar cell's efficiency could be far from this one."]}, "run_times": {"this_property": ["HSE06 single point with band energies (6 atoms, 48 k-points, bands at 5 k-points): 28 s on 16 vCPUs (AMD EPYC).", "r²SCAN+rVV10 single point with independent-particle optics, 2 runs (6 atoms, 64 k-points): 29 s (1 k-point for the optics, 14 empty bands) and 3.0 min (40 empty bands, k·p interpolation between the k-points) on 4 vCPUs (Intel Xeon).", "Together these used 21 vCPU-minutes."]}}